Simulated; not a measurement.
{"property": "capture of carriers at a defect's level", "host": "β-Ga₂O₃", "formula": "Ga2O3", "space_group": "C2/m", "defect": "C on a site of O next to Fe on a site of Ga", "symbol": "C_O–Fe_Ga", "level": "(+1/0)", "lies_on": "site 2 of Ga's 2 kinds (6 O at a mean 2.00 Å in the crystal) and site 3 of O's 3 kinds (3 Ga at a mean 1.87 Å in the crystal)", "series": ["Capture at the levels of C_O–Fe_Ga in β-Ga₂O₃", "Capture at the (+1/0) level of C_O in β-Ga₂O₃, alone and with a neighbouring defect", "Capture at the (+1/0) level of Fe_Ga in β-Ga₂O₃, alone and with a neighbouring defect"], "method": "Every value is calculated by DFT, and not measured, in our plane-wave PAW DFT code. Each is under its method's name: the screened hybrid HSE06; DD-r²SCAN, which is r²SCAN with a share of 1/ε∞ = 0.265 of unscreened exact exchange; the middle-range hybrid HISS; or plain r²SCAN, whose gap is too narrow. The cell has 170 sites, on r²SCAN's lattice, with one mean-value k-point and smooth cutoffs centred on 510 eV (HSE06 and HISS) and 540 eV (DD-r²SCAN and r²SCAN). Each charge's start came from a search of many sites, shapes and spins in r²SCAN and HSE06, on an earlier build. HSE06 relaxed those starts. To find two states that a downhill path joins, one charge's structure is then given the other charge and relaxed. Each method relaxed both states at those spins, and followed each along the line through the minima, with closed shells kept unpolarised. Lower electronic states were searched for at both minima's structures, and not at the other points. The points take a looser SCF tolerance than the default, which moved a test's energy by under 0.2 meV. Where the carrier leaves its orbital on the defect, the difference of the two curves is extended as a straight line. Levels have Kumagai and Oba's correction (Phys. Rev. B 89, 195205), and count from that method's own band edges. The ions beyond the cell are added, as a second vibration that a point charge displaces, to the relaxation energies, Huang–Rhys factors, light, barriers and cross-sections. Cross-sections follow Alkauskas, Yan and Van de Walle (Phys. Rev. B 90, 075202), on each method's anharmonic curves. All take HSE06's electron–phonon coupling with the bands within 26 meV of the edge, uncorrected for the cell's charge, and a point charge's Sommerfeld factor at HSE06's harmonic mean mass. That analysis is by our own code. There is no spin–orbit coupling, dispersion term, vibrational entropy or narrowing of the gap by vibrations.", "lab_check": {"result": "This kind missed most of the marks that were set before it was compared with measurements. Only its levels passed. The figures are HSE06's, mostly for Si, Ge and GaN, and no gate oxide or silicon nitride was checked.", "levels": "Passed in HSE06 and DD-r²SCAN, and missed in the other two. 55 of 57 were found, and missed by 0.13 eV on average (10% of the gap), and by up to 0.67. DD-r²SCAN's missed by 0.13, HISS's by 0.18 and r²SCAN's by 0.28. Differences within a host missed by 0.14 eV, which is 90% of their mean size, though those over 0.2 eV had the right sign in 93% of pairs. The only three in oxides (Ga₂O₃ and ZnO) were all about 0.4 eV too shallow (34 to 71% of their depth). HSE06's gaps of GaN and AlN are 8% too narrow, and the other hybrids' 5 to 16% too wide. Oxides' gaps may be further off.", "relaxation_energies": "Missed. 20 were too large by 0.17 eV on average (53% of the measured mean), as an offset and not a factor, and the other hybrids' were larger still. In GaN about 0.07 eV of that comes from how the measured ones are defined. Changes within a host were good to 28%, and those over 0.1 eV had the right sign in 96% of pairs. Ten phonon energies were 37% too low, largely as they leave out the ions beyond the cell.", "light": "Missed. All 16 energies were too low, by 0.45 eV on average (17%; DD-r²SCAN's missed by 12% and HISS's by 11%) and by up to 1.3 in ZnO, though changes over 0.2 eV within a host all had the right sign. Ten widths in GaN were within 11% on average, but their order was unreliable.", "cross_sections": "Missed badly. 30 of 44 got a value. The 16 that release under three times their relaxation energy were off by a median factor of 10, and by up to 10⁵. The other 14 were off by a median factor of about 6,000, and by up to 10¹⁰ or more, nearly all too low, as were all 7 at attractive centres.", "barriers": "Missed. The cross-sections' own had a value for only 11, which missed by 0.02 eV on average, or as much as their size. Of the 16 classical barriers on the curves, 8 were under 0.1 eV, and the rest were 0.12 to 2.3 eV. So a high barrier or a small cross-section here doesn't show that the real capture is slow."}, "known_error": "A random sample, of 69 levels of 25 defects, was repeated in HSE06 in a cell about twice as large, at one k-point. In gaps over 2 eV the levels moved by 0.3% of the gap on average, the relaxation energies by 1.5% of their mean and the barriers by 5% of theirs. In narrower gaps those were 1.3%, 7% and 27%, the last mostly in a few cases. Cross-sections typically moved under twofold, but at worst by over 10⁵ (in Ge). By the later, fuller set of those repeats, about one in nine distances between the minima, and one in seven Huang–Rhys factors, moved by 10% or more. Searching 26 crossings in all coordinates changed their barriers by about 20% of their mean, and lowered 5 by over 0.1 eV. In a small cell, VASP's HSE06 repeated 172 sums of the two relaxation energies to 0.3% of their mean in the wider gaps, and to 0.5% in the narrower. In one more it ended in another electronic state, and was 55% higher. A barrier that rests on an extended curve is rough. Searching 61 defects again, with three times the random moves, found a lower state at 7 of their 183 stable charges (4%).", "definitions": "Q is the mass-weighted distance along the straight line from the higher charge's minimum (x = 0) to the lower's (x = 1). A charge's relaxation energy is its energy at the other's structure above its own minimum. Its phonon energy is from the cell's curvature along Q about that minimum, and its Huang–Rhys factor counts the phonons in its relaxation. A barrier on the curves is the least classical energy at which the two states meet, with the carrier at its band's edge. Tunnelling or a crossing off the line can make a real activation energy far lower, and a repulsive centre's field adds to it. Marcus's is (released − λ)²/4λ, for the mean relaxation energy λ, where the two are within twofold. A capture is inverted if it releases more than the final charge's relaxation energy. Light's energies are vertical ones, between the level and that band's edge. They're given where they lie in the gap and both charges keep the carrier on the defect, and don't show that it glows. A width is at half height, for a Gaussian. It takes one vibration along the line for all those in the cell, and so is narrower than they would give wherever soft and stiff ones both take part. A cross-section is for direct capture by many phonons alone, into one final structure, and is the coefficient over √(3kT/m), with the density-of-states mass. It leaves out capture through excited or hydrogen-like states, other vibrations, Auger capture and light, so a real one can be far larger. The carrier is taken to be in its band, though many oxides trap holes by themselves. A host's atom between the sites, with an empty site beside it, has sometimes just swung aside by about 1 Å, with its bonds whole. A small v is a vacancy.", "notes_with_values_in_HSE06_unless_they_name_another_method": ["In this host HSE06 traps a hole with no defect, about 0.24 eV from its band's edge. So a defect binds one only by as much as its level is deeper than that.", "Some of these results are doubtful; see the notes after them."], "band_gap_eV": {"HSE06": 4.21, "DD-r²SCAN": 5.54, "HISS": 5.39, "r²SCAN": 3.02}, "level_above_valence_band_eV": {"HSE06": 2.69, "DD-r²SCAN": 3.37, "HISS": 3.25, "r²SCAN": 2.08}, "distance_between_the_minima_u½Å": {"HSE06": 1.8, "DD-r²SCAN": 1.82, "HISS": 1.8, "r²SCAN": 1.76}, "longest_move_of_an_atom_Å": {"HSE06": 0.12, "DD-r²SCAN": 0.12, "HISS": 0.1, "r²SCAN": 0.13}, "part_of_each_relaxation_energy_from_ions_beyond_the_cell_eV": 0.3, "states": [{"charge": 1, "net_spin_μB": 4, "structure_in_HSE06": "One C lies 0.73 Å from a 3-fold site of O, with 1 O at 1.44 Å, 2 Ga at 1.99 Å and 1 Fe at 2.09 Å. One Fe lies on a 6-fold site of Ga, with 5 O at 1.93 to 2.10 Å and 1 C at 2.09 Å. Those two atoms are 2.09 Å apart.", "relaxation_energy_eV": {"HSE06": 0.94, "DD-r²SCAN": 1.05, "HISS": 1.05, "r²SCAN": 0.86}, "phonon_energy_meV": {"HSE06": 42, "DD-r²SCAN": 45, "HISS": 45, "r²SCAN": 41}, "Huang_Rhys_factor": {"HSE06": 19.0, "DD-r²SCAN": 20.0, "HISS": 20.0, "r²SCAN": 18.0}}, {"charge": 0, "net_spin_μB": 5, "structure_in_HSE06": "One C lies 0.65 Å from a 3-fold site of O, with 1 O at 1.56 Å, 2 Ga at 1.94 Å and 1 Fe at 2.03 Å. One Fe lies on a 6-fold site of Ga, with 5 O at 1.97 to 2.20 Å and 1 C at 2.03 Å. Those two atoms are 2.03 Å apart.", "relaxation_energy_eV": {"HSE06": 0.97, "DD-r²SCAN": 1.06, "HISS": 1.06, "r²SCAN": 0.88}, "phonon_energy_meV": {"HSE06": 41, "DD-r²SCAN": 44, "HISS": 44, "r²SCAN": 39}, "Huang_Rhys_factor": {"HSE06": 20.0, "DD-r²SCAN": 21.0, "HISS": 21.0, "r²SCAN": 19.0}}], "electron_capture": {"reaction": "C_O–Fe_Ga(+1) + e⁻ → C_O–Fe_Ga(0)", "centre": "attractive", "energy_released_eV": {"HSE06": 1.52, "DD-r²SCAN": 2.17, "HISS": 2.14, "r²SCAN": 0.94}, "barrier_rests_on_an_extended_curve_in": "r²SCAN", "barrier_on_the_curves_eV": {"HSE06": 0.08, "r²SCAN": 0.0}, "Marcus's_barrier_eV": {"HSE06": 0.08, "DD-r²SCAN": 0.3, "HISS": 0.28, "r²SCAN": 0.0}, "emitted_light_eV": {"HSE06": 0.55, "DD-r²SCAN": 1.11, "HISS": 1.08, "r²SCAN": 0.06}, "its_width_at_0_K_eV": {"DD-r²SCAN": 0.57, "HISS": 0.56}, "absorbed_light_that_frees_the_carrier_eV": {"HSE06": 2.46, "DD-r²SCAN": 3.22, "HISS": 3.19, "r²SCAN": 1.8}, "doubts_on_the_cross_section": "An attractive centre often captures much faster through its hydrogen-like states.", "direct_multiphonon_cross_section_at_300_K_cm²": {"HSE06": 4.6e-17, "DD-r²SCAN": 4.3e-19, "HISS": 5.3e-19, "r²SCAN": 2.7e-16}, "its_range_among_the_hybrids_in_decades": 2.0, "in_HSE06": {"coupling_eV_per_u½Å": 0.003, "coupling_taken_at": "C_O–Fe_Ga(0)", "Sommerfeld_factor_at_300_K": 7.7, "coefficient_at_300_K_cm³_per_s": 1e-09, "cross_section_cm²": {"150 K": 6.4e-17, "450 K": 4.3e-17}, "its_activation_energy_near_300_K_eV": -0.01}}, "hole_capture": {"reaction": "C_O–Fe_Ga(0) + h⁺ → C_O–Fe_Ga(+1)", "centre": "neutral", "energy_released_eV": {"HSE06": 2.69, "DD-r²SCAN": 3.37, "HISS": 3.25, "r²SCAN": 2.08}, "Marcus's_barrier_eV": {"HSE06": 0.78, "DD-r²SCAN": 1.27, "HISS": 1.15, "r²SCAN": 0.42}, "emitted_light_eV": {"HSE06": 1.74, "DD-r²SCAN": 2.32, "HISS": 2.2, "r²SCAN": 1.22}, "its_width_at_0_K_eV": {"HSE06": 0.52, "DD-r²SCAN": 0.55, "HISS": 0.55, "r²SCAN": 0.49}, "absorbed_light_that_frees_the_carrier_eV": {"HSE06": 3.66, "DD-r²SCAN": 4.43, "HISS": 4.31, "r²SCAN": 2.96}, "direct_multiphonon_cross_section_at_300_K_cm²": {"HSE06": 6.6e-23, "DD-r²SCAN": "under 1e-24", "HISS": "under 1e-24", "r²SCAN": 1e-19}, "in_HSE06": {"coupling_eV_per_u½Å": 0.01, "coupling_taken_at": "C_O–Fe_Ga(+1)", "Sommerfeld_factor_at_300_K": 1.0, "coefficient_at_300_K_cm³_per_s": 4e-16, "cross_section_cm²": {"150 K": 1.1e-23, "450 K": 6.3e-22}, "its_activation_energy_near_300_K_eV": 0.12}}, "agreement_between_methods": {"the_level_lies": {"in the gap's upper half": "HSE06, DD-r²SCAN, HISS and r²SCAN"}, "the_lower_barrier_on_the_curves_is": {"the electron's": "HSE06, DD-r²SCAN, HISS and r²SCAN"}, "the_electron's_capture_is": {"inverted": "HSE06, DD-r²SCAN, HISS and r²SCAN"}, "the_hole's_capture_is": {"inverted": "HSE06, DD-r²SCAN, HISS and r²SCAN"}, "range_of_λ_among_the_hybrids_as_percent_of_its_mean": 10}, "atoms_in_HSE06": {"orbital_that_takes_the_carrier": "By Löwdin's projections at x = 0.5 and one k-point, which can make like atoms differ, it has 57% on C1 (mostly p) and 10% on Fe1 (mostly d), and 1% on the half of the atoms that is furthest from the defect.", "bonds_and_near_distances_that_change_most_Å_from_+1_to_0": ["Ga3–O1 2.352 → 2.200", "O1–C1 1.437 → 1.563", "O5–Fe1 2.098 → 2.200", "O6–Fe1 2.103 → 2.202", "C1–Fe1 2.089 → 2.029", "Ga2–C1 1.995 → 1.944"], "columns": "atom | place at x = 0, in Å from the defect's middle | move to x = 1, in Å | moments at x = 0 and 1, in μB | Bader charges likewise", "nearest_atoms": ["C1 | -1.03 0.00 0.19 | 0.04 0.00 -0.08 | -0.31 0.18 | -0.38 -0.79", "Fe1 | 1.03 0.00 -0.19 | -0.01 0.00 -0.04 | 3.92 4.14 | 1.82 1.79", "O1 | -1.25 0.00 1.61 | -0.08 0.00 0.03 | -0.06 0.02 | -1.24 -1.20", "Ga1 | -1.86 1.56 -0.73 | -0.01 -0.05 0.00 | -0.02 0.03 | 1.82 1.77", "Ga2 | -1.86 -1.56 -0.74 | -0.02 0.05 0.00 | -0.02 0.03 | 1.82 1.77", "O6 | 0.89 1.56 1.21 | 0.02 0.07 0.03 | 0.05 0.07 | -1.32 -1.34", "Ga3 | -3.60 0.01 1.83 | 0.07 0.00 -0.02 | -0.01 0.00 | 2.02 2.03"]}, "curves_in_HSE06": {"columns": "x | Q in u½Å | the cell's energy in eV above its own minimum, of C_O–Fe_Ga(+1) | of C_O–Fe_Ga(0). Brackets mark a point that the curve leaves out, as one charge's electrons are changing their state there or before it, and a dash one that wasn't obtained.", "points": ["-1.83 | -3.29 | 2.612 | –", "-1.36 | -2.46 | 1.412 | –", "-0.91 | -1.64 | 0.612 | (2.506)", "-0.45 | -0.82 | 0.148 | 1.446", "0.00 | 0.00 | 0.000 | 0.673", "0.25 | 0.45 | 0.042 | 0.375", "0.50 | 0.90 | 0.167 | 0.165", "0.75 | 1.35 | 0.370 | 0.041", "1.00 | 1.80 | 0.647 | 0.000", "1.46 | 2.63 | 1.345 | 0.137", "1.97 | 3.55 | 2.370 | 0.595", "2.49 | 4.49 | 3.683 | 1.397", "3.04 | 5.48 | (5.265) | 2.600"]}, "host_crystal": {"primitive_cell_Å": ["0.0000 3.0398 0.0000", "-1.3888 0.0000 5.6410", "6.1283 -1.5199 0.0022"], "supercell_matrix": [[-2, -2, -1], [-4, 1, 0], [1, -1, -2]], "nearest_image_Å": 12.6, "means_over_directions_in_r²SCAN": {"optical_permittivity": 3.78, "static_permittivity": 11.0, "mean_longitudinal_optical_phonon_meV": 80}, "masses_of_one_band_and_valley_in_HSE06": {"electron": {"density_of_states": 0.27, "harmonic_mean": 0.27}, "hole": {"density_of_states": 3.7, "harmonic_mean": 3.6}}}, "notes_on_the_results": {"notes_with_values_in_HSE06_unless_they_name_another_method": ["C_O–Fe_Ga(+1) has opposed moments, and may be a broken-symmetry stand-in for its true spin state.", "In r²SCAN the search's lowest C_O–Fe_Ga(0) had a net spin of 3 μB, but that method's values here are at HSE06's spin.", "In the search for starts this pair at 0 lay above its separated parts at every Fermi level, so there it isn't bound, and would last only while they can't move."]}, "run_times": ["HSE06 relaxation and search for lower electronic states in our DFT code, 3 runs (170 atoms): 28 to 60 s each on one H100.", "HSE06 in our DFT code: both charges' relaxations, the points of both curves, and the searches for lower electronic states (170 atoms): 315 s on one H100.", "HSE06 relaxation of the perfect supercell, and band edges in the primitive cell, in our DFT code (170 atoms): 19 s on one H200.", "HSE06 electron–phonon couplings with the band edges in our DFT code (170 atoms): 199 s on one H100.", "DD-r²SCAN in our DFT code: both charges' relaxations, the points of both curves, and the searches for lower electronic states (170 atoms): 326 s on one H100.", "DD-r²SCAN relaxation of the perfect supercell, and band edges in the primitive cell, in our DFT code (170 atoms): 17 s on one H200.", "HISS in our DFT code: both charges' relaxations, the points of both curves, and the searches for lower electronic states (170 atoms): 428 s on one H100.", "HISS relaxation of the perfect supercell, and band edges in the primitive cell, in our DFT code (170 atoms): 51 s on one H200.", "r²SCAN in our DFT code: both charges' relaxations, the points of both curves, and the searches for lower electronic states (170 atoms): 2,652 s on 32 vCPUs (Intel Xeon Platinum 8488C).", "r²SCAN relaxation of the perfect supercell, and band edges in the primitive cell, in our DFT code (170 atoms): 20 s on 32 vCPUs (AMD EPYC)."]}